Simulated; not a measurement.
{"formula": "YMgInGa", "space_group": "Pmmm", "property": "orbital make-up of the electronic states", "method": {"name": "r²SCAN, with Löwdin's projections of the states", "program": "our DFT code", "known_error": "In our tests on 61 crystals, our DFT code and VASP agreed within 0.05 eV on a centre and 1 point on a share nine times in ten, but another choice of orbitals often changes a share by 10 to 60% of itself, and typically moves a centre by 0.1 eV, or by 0.3 for an early metal's d and 0.7 for a metal's p."}, "notes": ["Our DFT code projects the states on free atoms' orbitals, made orthogonal by Löwdin's method, and our own script averages over energy, so counts and shares are approximate.", "A shell's centre is the mean energy of the middle 80% of its filled states, over all its element's atoms, and its marks are the means around their 10% and 90% points. Its count includes its share of the bonds, so a formally empty shell has one too.", "Energies are from the Fermi level, and states are counted down to −17 eV. A shell may have gaps between its marks, so its centre is a mean and needn't be a level. Weight in a distant band can pull a mark far out, and the centre too.", "Densities of states are of both spins, and are converged to about 5%, except beside narrow peaks and in dips. Those at the Fermi level are averaged over about 0.1 eV, so beside a steep edge they take in its tail.", "The rest of the states lies in shells that aren't named, such as most elements' outer s, or in no orbital, as between the atoms. Most metals' empty p shells aren't projected on, so their neighbours' counts and shares take in part of that weight.", "The d shell of Y is wide enough to take in part of the neighbours' states, so its weight in the filled states and at the Fermi level can be too high.", "These states are calculated without spin–orbit coupling, which would split In 5p."], "structure": {"cell": {"a": 4.346, "b": 4.447, "c": 4.577}, "sites": [["Y", "1a", 0, 0, 0], ["Mg", "1g", 0, 0.5, 0.5], ["In", "1d", 0.5, 0, 0.5], ["Ga", "1f", 0.5, 0.5, 0]], "relaxed_in": "r²SCAN", "starting_structure": "a calculated one from the Alexandria database"}, "values": {"filled_shells": {"Y 4d": {"electrons_per_atom": 2.5, "centre_eV": -1.92, "lower_mark_eV": -5.6, "upper_mark_eV": -0.4}, "In 5s": {"electrons_per_atom": 1.2, "centre_eV": -5.67, "lower_mark_eV": -8.0, "upper_mark_eV": -2.5}, "In 5p": {"electrons_per_atom": 2.4, "centre_eV": -2.54, "lower_mark_eV": -6.5, "upper_mark_eV": -0.7}, "Ga 4s": {"electrons_per_atom": 1.3, "centre_eV": -6.06, "lower_mark_eV": -8.1, "upper_mark_eV": -2.8}, "Ga 4p": {"electrons_per_atom": 2.4, "centre_eV": -2.3, "lower_mark_eV": -6.0, "upper_mark_eV": -0.6}}, "states_at_the_fermi_level_per_eV_per_atom": 0.29, "mean_states_per_eV_per_atom_in_ranges_from_the_fermi_level": {"−1.5 to 0 eV": 0.54, "−0.3 to 0 eV": 0.29, "0 to 0.3 eV": 0.28, "0 to 1.5 eV": 0.37}, "shares_at_the_fermi_level_percent": {"Y 4d": 47, "In 5p": 20, "Ga 4p": 18, "In 5s": 3, "Ga 4s": 3, "the rest": 9}, "states_at_the_fermi_level_per_eV_per_atom_of_its_element": {"Y 4d": 0.54, "In 5s": 0.03, "In 5p": 0.23, "Ga 4s": 0.03, "Ga 4p": 0.21}}, "ground_state": {"method": "r²SCAN", "program": "our DFT code", "energy_above_hull_meV_per_atom": 58, "magnetic_order": "none"}, "notes_on_the_results": {"notes": ["Within 1.5 eV of the Fermi level the density of states, per eV and atom and averaged over about 0.1 eV, is highest (0.70) at −1.40 eV. It stays above half of that from −2.58 to −0.33 eV, which reaches beyond those 1.5 eV. Within 1.5 eV of the Fermi level it is lowest (0.27) at +0.05 eV."]}, "run_times": {"this_property": ["Our DFT code, r²SCAN single point with density of states (4 atoms, 8×8×8 k-mesh, 3,150-point k-mesh for the density of states): 37 s on 4 vCPUs (AMD EPYC)."]}}